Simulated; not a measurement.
{"title": "The residual resistivity of CoSi (B20) with Si on sites of Co, 6.2 for each 100 of all its sites, which is 12% of its Co sites: a null result", "composition, at.%": {"Co": 43.8, "Si": 56.2}, "the perfect crystal": "CoSi (B20), P2_13 (198)", "series": ["The residual resistivity of CoSi (B20) with Si on sites of Co", "The residual resistivity of CoSi (B20) with defects, about 6 for each 100 of all the crystal's sites", "The residual resistivity of silicides with Si on sites of the other element, about 6 for each 100 of all the crystal's sites"], "method": "The Kubo–Greenwood formula, summed by our own script on the levels and velocities of plane-wave PAW DFT in VASP 6.6.1, in r²SCAN, PBEsol and LDA, all on structures that PBEsol relaxed at 400 eV on 2×2×2 k-points. Each method has one self-consistent run on each cell, on 8 other inequivalent k-points, at 400 eV, with a Gaussian smearing of 0.1 eV and the PBE PAW datasets Si and Co. These cells have no spin, since PBEsol, begun with parallel moments, had kept none over 0.15 μB by the end of its relaxation, though its iterations can lose weak ones. A periodic cell conducts perfectly by itself, so each one's conductivity, as a mean over directions, was summed with an added scattering rate η of 0.1 to 0.5 eV (a Lorentzian's half width), and fitted to 1/(ρ + aη) + cη. The result is the cells' mean ρ, and the extrapolation is our own. The atoms are at rest, so it leaves out phonons, as well as grain boundaries, surfaces, spin–orbit coupling and localisation beyond the cell.", "structures found by": "Three supercells of different shapes each had 96 Co and 96 Si sites. In each, 12 random Co atoms were replaced by Si. Each cell was shaken and relaxed on the learned potential PET-MAD, and PBEsol then relaxed its atoms and its cell. The disorder is frozen in, and wasn't annealed. We didn't calculate whether the crystal would hold so much, or would hold it in this form, so a real film may instead have other defects, clusters or a second phase.", "our tests": "We compared about 680 of our results with about 3 defects for each 100 sites, in PBEsol, with the dilute limit by another method and program, which they needn't match exactly. In hosts with ample carriers, about 530 defects with no spin gave a median of 0.99 times that limit, with four fifths between 0.78 and 1.22 times, and all between 0.3 and 2.5. Another 70 weak scatterers, whose limit is under 5 µΩ·cm, gave 0.8 to 2.3 times, and 34 that were run with spin 0.2 to 1.9. In semimetals and other hosts with few carriers, 46 gave 0.1 to 3.3 times. That leaves out the cases that we call unresolved and ten whose guests lay in another place, and no larger amount was compared. The functionals share these errors, so their spread is no bound on them.", "lab check": "This method narrowly passed its lab check on crystals. r²SCAN (or PBEsol, for three with moments) was off by a factor of 1.32 on average, where our limit for passing is 1.35, against the measured residual resistivities of 21 crystals with 2 to 26% of vacancies or solutes. It gave 0.6 to 1.3 times the measured value, but 3.5 times for one nitride whose perfect crystal is unstable. It put in the right order all ten pairs that differ only in amount, and whose measured values differ by over 20%. None had interstitials or exchanged atoms, and none was of NiAl, TiN, Ru, Mo, Rh or Ir.", "doubts": ["Some of these results are doubtful; see the notes after them."], "results": {"r²SCAN": {"the residual resistivity, in µΩ·cm": null, "what the fit gave, which isn't to be taken as the resistivity, µΩ·cm": 214, "the same for the perfect crystal, which should give zero, µΩ·cm": 372.5, "states at the Fermi level, per eV and atom": 0.42, "the perfect crystal's states there": 0.15}, "PBEsol": {"the residual resistivity, in µΩ·cm": null, "what the fit gave, which isn't to be taken as the resistivity, µΩ·cm": 204, "the same for the perfect crystal, which should give zero, µΩ·cm": 312.2, "states at the Fermi level, per eV and atom": 0.45, "the perfect crystal's states there": 0.16}, "LDA": {"the residual resistivity, in µΩ·cm": null, "what the fit gave, which isn't to be taken as the resistivity, µΩ·cm": 202, "the same for the perfect crystal, which should give zero, µΩ·cm": 290.7, "states at the Fermi level, per eV and atom": 0.45, "the perfect crystal's states there": 0.17}}, "each element's rough share of the states at the Fermi level within the atoms' spheres, in r²SCAN, %": {"Co": 88, "Si": 12}, "the relaxed cells, in PBEsol": {"density, g/cm³": 6.28, "the perfect crystal's density, g/cm³": 6.85, "swelling over the perfect crystal with as many sites, % by volume (unsure by 0.5 points or more)": 4.2, "the largest principal strain of any cell against the perfect crystal, at equal volumes, % (unsure by up to 2 points)": 1.9, "rms move of the atoms from their sites, Å": 0.19, "shortest and typical distance from an atom of the first element to the nearest of the second, Å": {"Co–Co": [2.58, 2.67], "Co–Si": [2.18, 2.28], "Si–Si": [2.29, 2.53]}}, "the first cell": {"vectors, Å": [[-0.019, -8.963, -9.034], [0.059, -8.814, 8.884], [-13.226, 0.031, -0.058]], "atoms, Å": [["Si", -5.12, -9.49, 3.47], ["Si", -5.86, -12.62, 1.4], ["Si", -7.99, -11.81, 2.62], ["Si", -7.29, -10.45, 0.46], ["Si", -7.24, -5.22, -1.48], ["Si", -4.81, -5.17, -0.81], ["Si", -5.89, -8.17, -3.1], ["Si", -8.11, -7.56, -1.73], ["Si", -7.27, -6.0, -3.97], ["Si", -8.31, -8.02, 0.77], ["Si", -5.0, -5.25, 3.58], ["Si", -5.8, -8.17, 1.38], ["Si", -8.16, -7.15, 3.05], ["Si", -7.18, -5.89, 0.88], ["Si", -5.14, -14.46, -2.95], ["Si", -5.11, -13.97, -0.62], ["Si", -5.92, -7.96, 5.88], ["Si", -8.08, -16.24, -1.67], ["Si", -7.36, -5.82, 5.06], ["Si", -5.11, -10.41, 5.9], ["Si", -5.06, -0.71, -0.53], ["Si", -6.08, -3.92, -3.15], ["Si", -8.14, -2.78, -1.68], ["Si", -7.43, -10.27, 4.89], ["Si", -5.91, -11.76, -5.47], ["Si", -4.98, -9.41, -5.28], ["Si", -5.87, -3.76, 1.24], ["Si", -8.25, -2.86, 2.85], ["Si", -7.22, -1.56, 0.62], ["Si", -5.09, -9.58, -0.82], ["Si", -6.16, -12.28, -3.0], ["Si", -8.23, -11.82, -1.67], ["Si", -7.39, -10.38, -3.92], ["Si", -5.03, -13.95, 3.61], ["Si", -5.92, -8.26, -7.52], ["Si", -8.1, -7.47, -6.16], ["Si", -7.26, -14.89, 0.55], ["Si", -0.62, -9.55, 3.7], ["Si", -1.45, -12.57, 1.51], ["Si", -3.7, -11.73, 2.84], ["Si", -2.87, -10.37, 0.67], ["Si", -0.57, -5.99, -2.86], ["Si", -0.65, -5.08, -0.57], ["Si", -1.46, -8.44, -2.81], ["Si", -3.62, -7.38, -1.68], ["Si", -2.98, -5.88, -3.91], ["Si", -0.66, -5.15, 3.71], ["Si", -1.5, -8.14, 1.48], ["Si", -3.69, -7.36, 2.83], ["Si", -2.8, -5.98, 0.61], ["Si", -1.77, -16.3, -1.03], ["Si", -0.59, -14.15, -0.63], ["Si", -1.52, -8.26, 5.76], ["Si", -3.94, -7.37, 7.13], ["Si", -2.85, -6.1, 5.05], ["Si", -0.59, -0.79, -0.67], ["Si", -1.53, -3.59, -2.95], ["Si", -3.63, -2.92, -1.54], ["Si", -2.76, -10.39, 5.05], ["Si", -0.59, -9.77, -5.26], ["Si", -1.47, -3.74, 1.51], ["Si", -3.53, -2.85, 2.79], ["Si", -2.84, -1.46, 0.68], ["Si", -1.83, -11.95, -0.99], ["Si", -0.76, -9.55, -0.64], ["Si", -1.64, -12.85, -3.27], ["Si", -4.01, -11.86, -1.81], ["Si", -2.87, -10.44, -3.91], ["Si", -1.52, -7.43, -5.13], ["Si", -0.6, -13.84, 3.67], ["Si", -1.46, -8.26, -7.54], ["Si", -3.8, -7.36, -6.18], ["Si", -2.78, -14.78, 0.65], ["Si", -9.52, -10.17, 1.65], ["Si", -10.34, -11.85, 3.73], ["Si", -9.52, -9.28, 3.89], ["Si", -10.23, -12.66, 1.25], ["Si", -12.58, -11.73, 2.77], ["Si", -11.77, -10.43, 0.64], ["Si", -9.63, -5.1, -0.68], ["Si", -10.32, -8.14, -3.02], ["Si", -12.31, -7.48, -1.54], ["Si", -11.52, -5.95, -3.9], ["Si", -9.53, -5.02, 3.75], ["Si", -10.53, -7.96, 1.63], ["Si", -12.54, -7.27, 2.9], ["Si", -11.71, -5.93, 0.62], ["Si", -9.47, -14.05, -0.86], ["Si", -10.29, -8.05, 6.0], ["Si", -12.38, -7.31, 7.33], ["Si", -11.74, -5.91, 5.13], ["Si", -9.45, -0.67, -0.72], ["Si", -10.31, -3.77, -2.79], ["Si", -12.51, -2.9, -1.58], ["Si", -11.68, -10.28, 5.17], ["Si", -9.52, -9.63, -5.32], ["Si", -10.3, -3.69, 1.46], ["Si", -12.52, -2.91, 2.82], ["Si", -11.66, -1.49, 0.66], ["Si", -11.74, -9.86, -1.87], ["Si", -9.34, -9.65, -0.81], ["Si", -10.41, -12.66, -3.1], ["Si", -12.64, -12.13, -1.7], ["Si", -11.79, -10.52, -4.12], ["Si", -9.38, -5.37, -5.27], ["Si", -10.29, -8.28, -7.53], ["Si", -12.36, -7.36, -6.18], ["Si", -11.62, -14.84, 0.57], ["Co", -8.12, -12.74, 0.44], ["Co", -7.43, -9.43, 2.56], ["Co", -5.06, -10.44, 1.43], ["Co", -5.96, -11.61, 3.75], ["Co", -8.18, -8.25, -3.95], ["Co", -5.07, -6.04, -2.99], ["Co", -6.05, -7.17, -0.75], ["Co", -7.14, -4.83, 2.93], ["Co", -4.96, -6.01, 1.43], ["Co", -5.97, -7.33, 3.62], ["Co", -8.08, -8.03, 5.16], ["Co", -7.14, -13.97, -1.77], ["Co", -5.94, -16.23, -0.82], ["Co", -8.33, -12.51, 4.84], ["Co", -7.01, -9.53, 7.19], ["Co", -5.96, -3.03, -1.02], ["Co", -8.08, -3.8, 0.45], ["Co", -7.18, -9.73, -6.14], ["Co", -5.02, -10.51, -7.37], ["Co", -8.22, -12.6, -3.93], ["Co", -7.17, -9.6, -1.78], ["Co", -5.05, -10.33, -3.17], ["Co", -5.98, -11.78, -0.75], ["Co", -8.12, -8.34, -8.39], ["Co", -7.18, -13.97, 2.74], ["Co", -5.04, -14.85, 1.43], ["Co", -5.96, -7.35, -5.29], ["Co", -3.56, -12.6, 0.49], ["Co", -2.82, -9.51, 2.81], ["Co", -0.66, -10.39, 1.5], ["Co", -1.49, -11.72, 3.72], ["Co", -3.49, -8.13, -3.92], ["Co", -2.63, -5.16, -1.74], ["Co", -1.41, -7.31, -0.8], ["Co", -3.69, -8.22, 0.46], ["Co", -2.81, -5.12, 2.87], ["Co", -0.64, -5.99, 1.54], ["Co", -1.52, -7.32, 3.69], ["Co", -3.83, -8.41, 5.01], ["Co", -3.06, -14.05, -1.91], ["Co", -0.76, -15.06, -2.77], ["Co", -3.78, -12.49, 5.08], ["Co", -2.8, -9.42, 7.3], ["Co", -0.59, -10.36, 6.02], ["Co", -1.52, -2.88, -0.66], ["Co", -3.7, -3.73, 0.61], ["Co", -2.74, -9.43, -6.1], ["Co", -0.63, -1.55, 1.56], ["Co", -1.56, -11.82, -5.25], ["Co", -4.12, -12.63, -4.1], ["Co", -2.86, -9.8, -1.62], ["Co", -0.62, -10.66, -2.78], ["Co", -3.55, -16.98, 0.42], ["Co", -2.81, -13.94, 2.8], ["Co", -0.54, -14.9, 1.65], ["Co", -12.5, -12.65, 0.59], ["Co", -11.58, -9.63, 2.91], ["Co", -12.74, -8.07, -4.01], ["Co", -11.8, -5.18, -1.7], ["Co", -9.28, -5.95, -2.86], ["Co", -10.13, -7.39, -0.62], ["Co", -12.53, -8.17, 0.63], ["Co", -11.66, -5.04, 2.8], ["Co", -9.41, -5.94, 1.54], ["Co", -10.38, -7.16, 3.8], ["Co", -12.55, -8.13, 5.05], ["Co", -11.66, -14.08, -1.7], ["Co", -9.47, -14.86, -3.01], ["Co", -10.28, -16.21, -0.8], ["Co", -12.46, -3.77, -3.86], ["Co", -11.59, -9.45, 7.31], ["Co", -9.45, -10.31, 5.95], ["Co", -10.33, -2.84, -0.71], ["Co", -12.52, -3.73, 0.6], ["Co", -11.67, -9.59, -6.21], ["Co", -9.42, -1.53, 1.49], ["Co", -10.39, -11.81, -5.3], ["Co", -12.66, -12.77, -3.99], ["Co", -9.65, -10.41, -3.0], ["Co", -10.52, -11.7, -0.89], ["Co", -12.52, -17.06, 0.48], ["Co", -11.51, -13.81, 2.82], ["Co", -9.41, -14.91, 1.41], ["Co", -10.34, -7.41, -5.23]]}, "notes_on_the_results": {"doubts": ["This method couldn't resolve the resistivity, so none is given. The perfect crystal should give zero, but on average over the functionals it gives over half as much as these cells, as the fit can take low transitions between a crystal's own bands for scattering.", "A relaxation stopped early, with forces of up to 0.08 eV/Å and pressures of up to 0.6 GPa."]}, "run_times": ["relaxations with the learned potential PET-MAD, and not DFT, 4 runs (192 atoms): 34 to 369 s each on 4 vCPUs (AMD EPYC).", "PBEsol test for moments, in VASP, 4 runs (192 atoms): 1,026 to 1,492 s each on 32 vCPUs (AMD EPYC, Intel Xeon).", "PBEsol relaxation, in VASP, 10 runs (192 atoms): 498 to 4,401 s each on 32 vCPUs (AMD EPYC, Intel Xeon).", "r²SCAN single point with optical matrix elements, in VASP, 6 runs (192 atoms): 1,811 to 2,886 s each on 32 vCPUs (AMD EPYC).", "PBEsol single point with optical matrix elements, in VASP, 6 runs (192 atoms): 1,399 to 2,701 s each on 32 vCPUs (AMD EPYC, Intel Xeon).", "LDA single point with optical matrix elements, in VASP, 6 runs (192 atoms): 865 to 3,199 s each on 32 vCPUs (AMD EPYC, Intel Xeon)."]}